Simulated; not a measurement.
{"formula": "K3NpCl6", "space_group": "P2_1/c", "property": "magnetic ordering temperature, exchange couplings and magnons", "method": {"name": "r²SCAN+U (U = 1 eV on Np) fit to collinear orders' energies, with a classical Monte Carlo", "program": "The DFT code and UppASD 6.0.2", "known_error": "Our tests had too few crystals with such spins to give its error."}, "notes": ["These values belong to the calculated collinear order, which may well not be the real one, and another order would have others.", "The couplings are from the energies of collinear orders, with the relaxed crystal held. 13 runs were made, in cells of up to 40 atoms. The k-meshes have 9 to 18 points.", "The remaining notes are on the crystal's structure and ground state.", "The ground state's moments on neptunium are the spins alone, without the orbital moments that spin–orbit coupling brings. The real moments on neptunium, and their order, may be quite different, or they may vanish.", "With spin–orbit coupling a gap in r²SCAN+U is usually too narrow, so it needn't be nearer the real one than the gap without.", "r²SCAN+U can choose the wrong magnetic order, or give one to a crystal that really has none."], "caution": "Some of these results are doubtful; see the notes after them.", "values": {"curie_temperature_K": null}, "structure": {"cell": {"a": 7.453, "b": 8.043, "c": 12.981, "beta": 123.79}, "sites": [["K", "2a", 0, 0, 0], ["K", "4e", 0.2149, 0.0794, 0.7468], ["Np", "2d", 0.5, 0, 0.5], ["Cl", "4e", 0.1396, 0.1824, 0.4341], ["Cl", "4e", 0.2543, 0.7131, 0.4237], ["Cl", "4e", 0.4042, 0.0635, 0.2656]], "relaxed_in": "r²SCAN+U (U = 1 eV on Np)", "starting_structure": "a calculated one from the Alexandria database"}, "ground_state": {"method": "r²SCAN+U", "program": "dft", "energy_above_hull_meV_per_atom": 28, "magnetic_order": "ferromagnetic", "kind_of_order_is_decided_in_this_method": false}, "notes_on_the_results": {"notes": ["Because of the f moments of Np, none of the figures below is given as a value.", "They are fitted to E = −Σ J e·e over pairs of unit vectors, so a positive J favours parallel spins. There are 4 couplings, out to 8.0 Å, which take in those of longer bonds. The fit misses the energies by 0.00 meV per spin, where those energies span 0.02 meV per spin. The spins are Np 4.0 μB, by the orders' net moments. Spin–orbit coupling is left out, and the functional describes the f moments of Np badly, so what follows may be far from the truth.", "No coupling reaches 0.01 meV, so its spins are as good as free, and there are no values.", "The remaining notes are on the crystal's structure and ground state.", "The magnetic order is undecided, since the lowest states are too close to rank with confidence. The spins lie 7.5 Å or more apart and hardly couple, so they would be paramagnetic at all but the lowest temperatures."]}, "run_times": {"this_property": ["r²SCAN+U single point, 12 runs (spin-polarised): from 20 s (20 atoms, 18 k-points) to 95 s (40 atoms, 12 k-points) on 16 vCPUs, summing to 14 min.", "r²SCAN+U single point (20 atoms, 18 k-points, spin-polarised): 94 s on 4 vCPUs (Intel Xeon).", "Together these used 3.7 vCPU-hours."]}}